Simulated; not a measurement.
{"formula": "Ba2YRuO6", "space_group": "Fm-3m", "property": "altermagnetism and spin splitting", "method": {"name": "r²SCAN", "program": "dft", "known_error": "Its classing of a given order agreed with a second analysis for all 137 antiferromagnets in our tests, so it is as sure as the calculated order and structure."}, "notes": ["The remaining notes are on the crystal's structure and ground state.", "r²SCAN can choose the wrong magnetic order, or give one to a crystal that really has none."], "caution": "The crystal's structure or ground state is in some doubt; see the notes after the results.", "structure": {"cell": {"a": 8.353}, "sites": [["Ba", "8c", 0.25, 0.25, 0.25], ["Y", "4a", 0, 0, 0], ["Ru", "4b", 0.5, 0.5, 0.5], ["O", "24e", 0.2658, 0, 0]], "relaxed_in": "r²SCAN", "starting_structure": "a measured one from the Crystallography Open Database"}, "values": {"is_altermagnet": false, "largest_spin_moment_within_a_sphere_μB": 1.57}, "measured": ["Measured: ordered moment 2.56 μB (for Ru, at 5 K, by neutron diffraction, on a powder).", "Measured: ordered moment 2.2 μB (B-site ordered cubic double perovskite, powder, for Ru, neutron diffraction).", "Measured: ordered moment 2.05 μB (for Ru, at 1.8 K, by polarised neutron scattering, on a powder)."], "ground_state": {"method": "r²SCAN", "program": "dft", "energy_above_hull_meV_per_atom": 0, "magnetic_order": "antiferromagnetic"}, "notes_on_the_results": {"notes": ["In the calculated order, spins are opposed in 2/3 of the Ru–Ru pairs at 5.91 Å and in none at 8.35 Å. The real crystal's pattern can be another.", "It isn't an altermagnet, since a translation takes one spin's atoms to the other's, which makes the two spins' bands the same at every k-point. None of the orders that were searched is one.", "The remaining notes are on the crystal's structure and ground state.", "Without a U, the gap in r²SCAN of a compound with moments on an open d shell can be several times too narrow.", "The ground state leaves out spin–orbit coupling, which is strong on Ru, and can change or remove the moments, and with them the order and any gap."]}}